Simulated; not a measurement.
{"formula": "Y3Ir2PtSn3", "space_group": "P-62m", "property": "optical response and colour of a metal", "method": {"name": "r²SCAN", "program": "dft", "known_error": "In our tests on 21 metals, its reflectance near 633 nm missed the measured one by 4 percentage points in the median, but by 19 to 28 in copper, TiN and AuAl₂, and in an earlier test by 38 in VN."}, "notes": ["The spectrum is that of independent particles, without local fields or spin–orbit coupling. The free electrons' damping isn't calculated, but taken as 0.1 eV. The transitions between bands are smeared by 0.1 eV, and their lifetimes, which would smooth peaks and dips, are left out.", "A reflectance is a flat surface's at normal incidence, and the colour is that of its mirror reflection in daylight. They and ε are means over polarisations. The film is free-standing and has that mean ε, and the sunlight is AM1.5G. The sphere is far smaller than the wavelength, and a value for a range is a mean over photon energy. The dip is the lowest clear local minimum from 390 to 750 nm, and its place is only rough.", "The lowest plasmon is taken as the first energy at which ε₁ rises through zero with an ε₂ under 2, or under 5 if that zero is sharp. The strongest peak of energy loss can lie far higher. Over 8 eV ε₁ often grazes zero, so the plasmon can be many eV wide, and another zero could have counted. Its energy hasn't been tested against measurement."], "values": {"unscreened_plasma_energy_of_free_electrons_eV": 3.69, "least_unscreened_plasma_energy_over_polarisations_eV": 2.65, "polarisation_of_plasmon_and_onset": "along c", "lowest_plasmon_eV": 14.44, "interband_onset_eV": null, "reflectance_percent": {"450 nm": 47, "550 nm": 45, "633 nm": 49, "650 nm": 49}, "permittivity_at_633_nm": {"ε1": 4.9, "ε2": 17}, "dip_in_reflectance": {"wavelength_nm": 490, "reflectance_percent": 45}, "interband_ε2": {"0.5 eV": 51, "0.75 eV": 18, "1 eV": 8.5, "1.25 eV": 17, "1.5 eV": 25, "2 eV": 17, "3 eV": 17, "5 eV": 9.6}, "colour_CIELAB": {"L*": 74, "a*": 3, "b*": -1, "C*": 3}, "sunlight_absorbed_by_an_opaque_piece_percent": 49, "daylight_through_a_10_nm_film_percent": 27, "width_of_hyperbolic_range_eV": 0.0, "absorption_of_a_small_sphere_in_water_um2_per_um3": {"400 to 700 nm": 12, "700 to 1350 nm": 5.0}, "mean_interband_ε2_from_800_to_2500_nm": 21}, "structure": {"cell": {"a": 7.477, "c": 3.95}, "sites": [["Y", "3f", 0.4057, 0, 0], ["Ir", "2d", "1/3", "2/3", 0.5], ["Pt", "1a", 0, 0, 0], ["Sn", "3g", 0.7359, 0, 0.5]], "relaxed_in": "r²SCAN", "starting_structure": "a calculated one from the Open Quantum Materials Database"}, "ground_state": {"method": "r²SCAN", "program": "dft", "energy_above_hull_meV_per_atom": 37, "magnetic_order": "none"}, "notes_on_the_results": {"notes": ["The free electrons' plasma energy is 3.69 eV (2.6 across c and 5.2 along c). The plasmon is given for light polarised along c, where the crystal conducts best. That polarisation's ε₁ first rises through zero at 1.00 eV, but with an ε₂ of 9.8 that is too damped to count as a plasmon. The lowest zero that is sharp, or has little loss, is the plasmon at 14.44 eV.", "Up to 8 eV, the mean ε₂ of the transitions between bands has local peaks of 51 at 0.5 eV and 27 at 1.6 eV. For light polarised along c, the ε₂ of the transitions between bands is already over 1 at 0.3 eV, the lowest energy that is looked at, so no onset is given. A clear window, in which it stays under 1 just above the plasmon, is looked for only where the plasmon lies under 5 eV.", "At 633 nm, by axis, ε is 8.5 + 18i across c and −2.2 + 15i along c. Depending on the polarisation, it reflects 47% across c and 52% along c, a contrast of 6 points by the unrounded values.", "Between 0.5 and 5 eV, a small sphere of it in water absorbs with its most prominent peak at 0.91 eV, where its cross-section for each volume is 8.4 μm² per μm³ and ε is −8.3 + 8.5i for the polarisation that absorbs most. By 5 eV that cross-section has risen further, to 51. The sphere's plasmon needs ε₁ near −3.5 and a small ε₂.", "From 4.87 eV to 5.40 eV, ε₁ is negative for one polarisation and positive for another, and that is the widest of several such stretches. But to count as hyperbolic it has to be larger in size than ε₂ in both, and no such range is 0.05 eV wide. Within that stretch it comes nearest at 5.28 eV, where ε is −1.8 + 8.9i across c and 0.86 + 9.0i along c."]}, "run_times": {"this_property": ["r²SCAN single point with independent-particle optics (9 atoms, 396 k-points, 150 bands, k·p interpolation between the k-points): 2.1 min on 4 vCPUs (AMD EPYC)."]}}